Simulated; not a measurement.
{"formula": "La2Pt6GaSi", "space_group": "Pmmn", "property": "relaxed structure and formation energy", "method": {"name": "r²SCAN", "program": "our DFT code", "known_error": "On alloys and other crystals with few anions or none in our tests, it missed measured formation enthalpies by 0.05 eV per atom and volumes by 1.5% on average. Its competing phases and elements may have used any of our builds. Put on one zero, their energies agreed within 0.13 meV per atom in nine of ten, but about one magnetic run in fifty ended in another state."}, "notes": ["A learned potential took the relaxation's first steps, and DFT finished it. No distortion of lower symmetry was looked for, except any that an order of spins or orbitals brings, so the crystal may be unstable against one.", "The values with spin–orbit coupling rest on a further run, with no atom moved. All the others leave it out. In our tests on six compounds, our DFT code and VASP differed by 0.01 eV per atom on average in the coupling's effect on the formation energy.", "The hull is built from a list of measured and predicted phases of these elements, in the same method. Most of those were relaxed by a learned potential and then loosely by DFT, which in a few left the potential's cell as it was.", "In our tests the cohesive energies of 22 transition metals missed by 0.4 eV per atom on average, and a compound carries its elements' errors in proportion.", "The states at the Fermi level are averaged over about 0.1 eV.", "A label such as Pt1 counts that element's sites, in the structure's order.", "The formation energy is relative to double hcp La, fcc Pt, α-Ga and diamond Si.", "Our list of phases has no other structure of this formula, so none was compared."], "structure": {"origin_choice": 2, "cell": {"a": 5.557, "b": 8.691, "c": 8.251}, "sites": [["La", "4e", 0.25, 0.5049, 0.224], ["Pt", "4e", 0.25, 0.5009, 0.6087], ["Pt", "4f", 0, 0.25, 0.0204], ["Pt", "4f", 0.0016, 0.25, 0.502], ["Ga", "2a", 0.25, 0.25, 0.7679], ["Si", "2b", 0.25, 0.75, 0.7443]], "relaxed_in": "r²SCAN", "before_relaxation": {"source": "a calculated one from the Alexandria database", "space_group": "Pmmn", "origin_choice": 2, "cell": {"a": 5.611, "b": 8.777, "c": 8.252}, "sites": [["La", "4e", 0.25, 0.505, 0.2264], ["Pt", "4e", 0.25, 0.5012, 0.6104], ["Pt", "4f", 0.0002, 0.25, 0.0221], ["Pt", "4f", 0.0017, 0.25, 0.5028], ["Ga", "2a", 0.25, 0.25, 0.7693], ["Si", "2b", 0.25, 0.75, 0.7433]]}}, "values": {"formation_energy_eV_per_atom": -1.08, "energy_above_hull_meV_per_atom": 28, "cohesive_energy_eV_per_atom": 6.03, "band_gap_eV": 0.0, "states_at_fermi_level_per_eV_per_atom": 0.46, "unenhanced_sommerfeld_coefficient_mJ_per_K2_per_mol_of_atoms": 1.09, "density_g_per_cm3": 12.88, "volume_Å3_per_atom": 19.93, "magnetic_order": "none", "formation_energy_with_spin_orbit_eV_per_atom": -1.045, "band_gap_with_spin_orbit_eV": 0.0, "states_at_fermi_level_with_spin_orbit_per_eV_per_atom": 0.44, "dimensions_of_bonding": 3, "is_polar": false, "nearest_neighbours_Å": {"Pt–Si": 2.39, "Pt–Ga": 2.5, "La–Pt": 3.1}, "neighbours": {"La": "11 Pt at 3.10 to 3.48 Å and 2 Ga at 3.50 Å", "Pt1": "1 Si at 2.44 Å, 1 Ga at 2.55 Å, 4 Pt at 2.73 Å and 3 La (2 at 3.10 and 1 at 3.18 Å)", "Pt2": "1 Si at 2.39 Å, 1 Ga at 2.50 Å, 2 Pt at 2.78 Å and 4 La (2 at 3.11 and 2 at 3.25 Å)", "Pt3": "1 Si at 2.47 Å, 1 Ga at 2.59 Å, 6 Pt (4 at 2.73, 1 at 2.76 and 1 at 2.80 Å) and 4 La (2 at 3.41 and 2 at 3.48 Å)", "Ga": "6 Pt (2 at 2.50, 2 at 2.55 and 2 at 2.59 Å) and 4 La at 3.50 Å", "Si": "6 Pt (2 at 2.39, 2 at 2.44 and 2 at 2.47 Å)"}, "shortest_distances_of_other_pairs_Å": {"La–Si": 3.56}, "lowest_mixture_of_other_formulas": [{"formula": "LaPt3Si", "space_group": "P4mm", "share_of_atoms": 0.5, "formation_energy_eV_per_atom": -1.175, "structure_is_from": "the Materials Project"}, {"formula": "La3Pt8Ga3", "space_group": "C2/m", "share_of_atoms": 0.35, "formation_energy_eV_per_atom": -1.066, "structure_is_from": "Alexandria"}, {"formula": "LaPt4Ga", "space_group": "Cmmm", "share_of_atoms": 0.15, "formation_energy_eV_per_atom": -0.981, "structure_is_by_analogy": true}], "energy_above_that_mixture_meV_per_atom": 28}, "notes_on_the_results": {"notes": ["No lower state came from starting with parallel spins."]}, "run_times": {"relaxation_and_ground_state": ["The learned potential PET-MAD, first guess at the structure, which DFT may not use (20 atoms): 17 s on 4 vCPUs (Intel Xeon).", "Our DFT code, r²SCAN single point, 2 runs (20 atoms): 33 s (90 k-points, light settings) and 51 s (24 k-points, spin-polarised) on 4 vCPUs (Intel Xeon).", "Our DFT code, r²SCAN single point, 3 runs (20 atoms): from 7 s (90 k-points, spin-polarised, light settings) to 28 s (250 k-points) on 16 vCPUs, summing to 52 s.", "Our DFT code, r²SCAN relaxation (20 atoms, 120 k-points, 5 steps): 30 s on 16 vCPUs (Intel Xeon).", "Our DFT code, r²SCAN single point with band energies (20 atoms, 120 k-points, bands at 135 k-points): 59 s on 16 vCPUs (Intel Xeon).", "Our DFT code, r²SCAN single point with density of states (20 atoms, 54 k-points, 432-point k-mesh for the density of states): 30 s on 16 vCPUs (Intel Xeon).", "Our DFT code, r²SCAN+SOC single point with density of states (20 atoms, 54 k-points, 432-point k-mesh for the density of states): 2.2 min on 16 vCPUs (Intel Xeon).", "Together these used 88 vCPU-minutes."]}}